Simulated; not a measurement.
{"formula": "LiNbCl6", "space_group": "R-3", "property": "point defect", "of": {"defect": "Li on Nb's site"}, "method": {"name": "r²SCAN+rVV10 supercell at one k-point, searched from several starting structures in PBEsol, corrected for its size, and set against HSE06's band edges", "program": "VASP 6.6.1, with our DFT code for the band edges and the permittivity, and pydefect 0.10.1 for the correction"}, "notes": ["Charges from +2 to −4 were calculated, in a supercell of 48 atoms whose images lie 10.9 Å apart. There, at one mean-value k-point, away from Γ, VASP relaxed 22 defect structures with PBEsol, and then, with r²SCAN+rVV10, the best at each charge that the defect held. A relaxation stops, often at its first step in the second functional, once it is predicted to gain under 4 meV more in the first or 8 meV in the second, and that gain is counted. One that runs out of steps may have up to 50 meV left. The size correction (after Kumagai and Oba) uses a static permittivity of 13.7 to 18.7 by axis.", "The remaining notes are on the crystal's structure and ground state.", "The gap of a halide in r²SCAN+rVV10 is typically 25 to 35% too narrow, by our tests."], "caution": "Some of these results are doubtful; see the notes after them.", "structure": {"cell": {"a": 6.137, "c": 16.871}, "sites": [["Li", "3a", 0, 0, 0], ["Nb", "3b", 0, 0, 0.5], ["Cl", "18f", 0, 0.3153, 0.5805]], "relaxed_in": "r²SCAN+rVV10", "starting_structure": "a calculated one from the Alexandria database"}, "values": {"stable_charges": null, "transition_levels": null}, "ground_state": {"method": "r²SCAN+rVV10", "program": "our DFT code", "energy_above_hull_meV_per_atom": 21, "magnetic_order": "none"}, "notes_on_the_results": {"notes": ["The perfect crystal gains by a distortion that a defect or a carrier set off in another calculation, so it is probably unstable at 0 K, and these numbers are for the undistorted form.", "The band edges are HSE06's, by our DFT code, 3.1 eV apart. Aligned by the mean electrostatic potential, HSE06's valence-band top lies 0.51 eV below r²SCAN+rVV10's, and its conduction-band bottom 0.28 eV above r²SCAN+rVV10's, whose gap is 2.33 eV with the supercell's settings. Unless it is said below, a deep level stays put while those edges move, so its depth changes by that edge's shift.", "The defect's levels aren't settled, since at a charge of +2 the whole cell rearranged. Started from the same rearrangement, the perfect supercell gains nothing that matters in PBEsol, so the rearrangement is the defect's own, and reaches too far for this cell.", "The study goes on without counting those runs of the defect, so none of the numbers below is settled. That leaves no calculated state at a charge of +2, though one there may be stable. It may lie far lower, so any formation energy below may be far too high, and any charge beyond those that were calculated is a guess. As the Fermi level rises through the gap, the defect's charge goes from +1 to 0, then −1, then −2, then −4. (+1/0) lies 1.55 eV above the valence-band top and 1.58 eV below the conduction-band bottom. (0/−1) lies 2.11 eV above the valence-band top and 1.02 eV below the conduction-band bottom. (−1/−2) lies 2.21 eV above the valence-band top and 0.92 eV below the conduction-band bottom. (−2/−4) lies 2.89 eV above the valence-band top and 0.24 eV below the conduction-band bottom. It takes more than one electron at once, but there the charge −3 lies 0.02 eV higher with its hole self-trapped (and its self-interaction taken out), so near that a negative U isn't shown.", "At a charge of −4, it has 6 Cl at 2.53 to 2.62 Å, where Nb had 6 Cl at 2.36 Å. At a charge of −2, it has 4 Cl at 2.27 to 2.50 Å, where Nb had 6 Cl at 2.36 Å (of which 2 Cl are now 2.99 to 3.18 Å away), and lies 0.9 Å off the site, and 2 Cl atoms have moved 0.7 to 0.9 Å off their sites, and two Cl have formed a bond of 1.98 Å. At a charge of −1, with one unpaired electron and 94% of the atoms' spin on two Cl, it has 3 Cl at 2.20 to 2.31 Å, where Nb had 6 Cl at 2.36 Å (of which 3 Cl are now 2.88 to 3.60 Å away), and lies 1.4 Å off the site, and one Cl atom has moved 1.1 Å towards the defect's site, and two Cl have formed a bond of 1.98 Å. At a charge of 0, it has 3 Cl at 2.15 to 2.61 Å, where Nb had 6 Cl at 2.36 Å (of which 3 Cl are now 2.73 to 3.52 Å away), and lies 1.5 Å off the site, and 2 Cl atoms have moved 0.9 Å off their sites, and two Cl have formed a bond of 1.98 Å. At a charge of +1, with one unpaired electron and 74% of the atoms' spin on three Cl, it has 4 Cl at 2.23 to 2.45 Å, where Nb had 6 Cl at 2.36 Å (of which 4 Cl are now 3.88 to 5.79 Å away), and lies 3.3 Å off the site, and one Cl atom has moved 2.2 Å off its site, and two Cl have formed a bond of 1.98 Å.", "Formation energy, not settled: 6.23 eV with the Fermi level in mid-gap (4.68 eV at the valence-band top and 3.81 eV at the conduction-band bottom), under the conditions of growth that favour the defect most, with chemical potentials, counted from the elements at 0 K, of −3.05 eV for Li and −3.47 eV for Nb, in equilibrium with Cl₂ gas at 1000 K and 1 bar, solid LiCl from the Materials Project and solid NbCl₅ from the Materials Project. Under the conditions that favour it least, it costs 0.71 eV more. These energies put the crystal 21 meV per atom above its competing phases of other formulas, which is within the functional's error, so it is taken as level with them, which narrows the chemical potentials' range or fixes them.", "At a charge of +1 the defect can capture an electron from the conduction-band bottom, which frees 1.58 eV. Its luminescence isn't settled, since its levels aren't, so these numbers are only for information. The atoms then rearrange, by 13.3 amu^½ Å in mass-weighted distance, and give 0.54 eV to phonons, so the emission peaks at 1.04 eV. Of that relaxation, 0.32 eV is the correction for the cell's size, mostly for the ions' polarisation beyond it. The motion and its forces are only those within the cell. An atom moves by 1.5 Å or more, so that distance is too long if a like site lies nearer. By the forces that set off that motion, the phonons' mean energy is 40 meV, and so the Huang–Rhys factor is 14. That makes the band 0.35 eV wide at half its height in the cold, and 0.43 eV at 300 K. The two states' parabolas cross 0.50 eV up, which is the classical barrier to capture without light. Any error in HSE06's gap passes into these energies.", "At a charge of +2 at least one starting structure didn't settle, or rearranged the whole cell, and is left out. That near the conduction-band bottom, and at so high a charge, (−2/−4) may not lie in the gap at all, given the error of the correction for the cell's size.", "These further numbers aren't settled. A state at a charge of +2 isn't counted, since the whole cell rearranged. If it is counted, then by r²SCAN+rVV10's own states, at +2, +1, 0, −1, −2, −3 and −4, without the trapped one, (+2/+1) lies 0.99 eV above the valence-band top.", "At a charge of +1 it has moved so far that it is really an interstitial beside a vacancy. This Li has no valence electron left to give once the defect's charge is −4, so at −2 and 0 the further holes are on the host's atoms. Only the nearest neighbours are listed, so longer bonds may be left out."], "on_the_method": {"known_error": "This sort of defect wasn't checked systematically, but donors' levels deeper than 0.1 eV were 0.4 eV from measured ones on average, and anion vacancies' 0.6 eV; formation energies were 0.5 eV off for Schottky and Frenkel pairs, nearly all in halides, and a like calculation of neutral oxygen vacancies was 0.8 eV off."}}, "run_times": {"this_property": ["Our DFT code, r²SCAN single point, 2 runs (8 atoms): 3 s (4×4×4 k-mesh) and 5 s (6×6×6 k-mesh) on 4 vCPUs (Intel Xeon).", "Our DFT code, r²SCAN single point with band energies, 4 runs (8 atoms): from 4 s (4×4×4 k-mesh, bands at 26 k-points) to 5 s (4×4×4 k-mesh, bands at 30 k-points) on 4 vCPUs (Intel Xeon), summing to 18 s.", "Our DFT code, HSE06 single point with band energies (8 atoms, 4×4×4 k-mesh, bands at 3 k-points): 22 s on 16 vCPUs (AMD EPYC).", "Our DFT code, r²SCAN DFPT Γ-point phonons, permittivity and Born charges with their ground state (8 atoms, 98 k-points, further k-points of its own for the field's response): 18 s on 16 vCPUs (AMD EPYC).", "pydefect, finite-size charge corrections, 36 runs: 2 to 4 s each on 4 vCPUs (AMD EPYC), summing to 86 s.", "Its runs, timed or not, include those on the perfect crystal, and any on an element, but not those behind its hull of competing phases."]}}